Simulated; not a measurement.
{"formula": "MgHgO2", "space_group": "R-3m", "property": "band gap under pressure", "method": {"name": "r²SCAN, from cells of slightly less and more volume with the shape and atoms relaxed, at 0 K", "program": "dft", "known_error": "In our tests of r²SCAN on nine mostly stiff crystals without moments, the gap's dE/d ln V was on average 1.0 eV from the measured one and its dE/dP 7 meV per GPa, though a soft crystal's error per GPa can be many times that."}, "notes": ["The slopes leave out spin–orbit coupling, which can change them.", "The remaining notes are on the crystal's structure and ground state.", "The gap in r²SCAN is typically 20 to 30% too narrow, by our tests.", "With spin–orbit coupling a gap in r²SCAN is usually too narrow, so it needn't be nearer the real one than the gap without."], "caution": "Some of these results are doubtful; see the notes after them.", "values": {"gap_slope_with_pressure_meV_per_GPa": null, "gap_slope_with_log_volume_eV": null, "least_direct_gap_slope_with_log_volume_eV": 1.98, "hydrostatic_bulk_modulus_GPa": 96.7}, "structure": {"cell": {"a": 3.199, "c": 18.041}, "sites": [["Mg", "3a", 0, 0, 0], ["Hg", "3b", 0, 0, 0.5], ["O", "6c", 0, 0, 0.3905]], "relaxed_in": "r²SCAN", "starting_structure": "a calculated one, made by putting other elements into a structure from the Materials Project or the Crystallography Open Database and relaxing it with the learned potential PET-OMat"}, "ground_state": {"method": "r²SCAN", "program": "dft", "energy_above_hull_meV_per_atom": 0, "band_gap_eV": 2.4, "band_gap_with_spin_orbit_eV": 2.27, "magnetic_order": "none"}, "notes_on_the_results": {"notes": ["With 2% less and more volume (steps of 0.02 in ln V), and the shape and atoms relaxed, the pressure changes by +2.02 and −1.85 GPa, which is a bulk modulus of 96.7 GPa. Each 1% of volume changes a by 0.45% and c by 0.11%.", "The r²SCAN gap changes by −60 meV when squeezed and by +49 meV when stretched. Those make no single slope, as the bottom of the conduction bands moves to another k-point when stretched. The squeezed side alone gives a dE/d ln V of 3.00 eV and the stretched side 2.43, and neither counts as a result.", "The least direct gap changes by −40 meV when squeezed and by +39 meV when stretched, so its dE/d ln V is 1.98 eV and its dE/dP is −20.4 meV per GPa."]}, "run_times": {"this_property": ["r²SCAN relaxation in a fixed cell, 5 runs (4 atoms, 722 k-points): from 3 s (1 step) to 7 s (3 steps) on 4 vCPUs (AMD EPYC), summing to 26 s.", "r²SCAN single point with band energies, 3 runs (4 atoms, 196 k-points): from 2 s (bands at 61 k-points) to 3 s (bands at 62 k-points) on 4 vCPUs, summing to 7 s.", "Together these used 2.2 vCPU-minutes."]}}